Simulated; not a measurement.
{"formula": "MgGa4O7", "space_group": "C2/c", "property": "point defect", "of": {"defect": "Mg vacancy"}, "method": {"name": "HSE06 supercell at one k-point, with the atoms held where r²SCAN left them after a search in PBEsol, and corrected for its size", "program": "VASP 6.6.1, with our DFT code for the band gap and the permittivities, and pydefect 0.10.1 for the correction"}, "notes": ["Charges from +4 to −2 were calculated, in a supercell of 96 atoms whose images lie 10.4 Å apart. There, at one mean-value k-point, away from Γ, VASP relaxed 47 defect structures with PBEsol, and then, with r²SCAN, the best at each charge that the defect held. A relaxation stops, often at its first step in the second functional, once it is predicted to gain under 4 meV more in the first or 8 meV in the second, and that gain is counted. One that runs out of steps may have up to 50 meV left. The size correction (after Kumagai and Oba) uses a static permittivity of 6 to 26 by axis.", "VASP then ran HSE06 on six of the defect's structures and on the perfect cell, with the atoms held. Those are the states that were stable in r²SCAN or might become so, and the hybrid hasn't tested any other charge. The valence-band top is the perfect cell's highest level, moved by r²SCAN's step from its k-point to the true top, and the gap of 4.5 eV is HSE06's by our DFT code.", "Only the nearest neighbours are listed, so longer bonds may be left out.", "The remaining notes are on the crystal's structure and ground state.", "The gap in r²SCAN is typically 20 to 30% too narrow, by our tests."], "caution": "Some of these results are doubtful; see the notes after them.", "structure": {"cell": {"a": 12.581, "b": 8.856, "c": 5.471, "beta": 104.97}, "sites": [["Mg", "4e", 0, 0.2194, 0.25], ["Ga", "8f", 0.1212, 0.4359, 0.7133], ["Ga", "8f", 0.1465, 0.0836, 0.8319], ["O", "4e", 0, 0.4541, 0.25], ["O", "8f", 0.1014, 0.2414, 0.6141], ["O", "8f", 0.1053, 0.0849, 0.1302], ["O", "8f", 0.1994, 0.4364, 0.0553]], "relaxed_in": "r²SCAN", "starting_structure": "a guess, made by putting other elements into another crystal's structure, and relaxing or resizing it with learned potentials"}, "values": {"host_band_gap_eV": 4.5, "stable_charges": [2, 1, -1, -2], "further_charges_may_be_stable": true, "transition_levels": [{"charges": "+2/+1", "above_valence_band_eV": 1.33, "below_conduction_band_eV": 3.17}, {"charges": "+1/-1", "above_valence_band_eV": 1.67, "below_conduction_band_eV": 2.83}, {"charges": "-1/-2", "above_valence_band_eV": 1.8, "below_conduction_band_eV": 2.7}]}, "ground_state": {"method": "r²SCAN", "program": "our DFT code", "energy_above_hull_meV_per_atom": 41, "magnetic_order": "none"}, "notes_on_the_results": {"notes": ["As the Fermi level rises through the gap, the defect's charge goes from +2 to +1, then −1, then −2. (+2/+1) lies 1.33 eV above the valence-band top and 3.17 eV below the conduction-band bottom. (+1/−1) lies 1.67 eV above the valence-band top and 2.83 eV below the conduction-band bottom. It takes more than one electron at once (negative U), and there the charge 0 lies 0.30 eV higher. (−1/−2) lies 1.80 eV above the valence-band top and 2.70 eV below the conduction-band bottom.", "Counting from the valence-band top, the study from r²SCAN's energies, in the same gap, has (+2/+1) at 1.28 eV; (+1/0) at 1.31 eV; (0/−1) at 1.45 eV; (−1/−2) at 2.07 eV.", "At a charge of −2, its 5 nearest O (at first 2.01 to 2.08 Å away) move about 0.1 Å outwards. At a charge of −1, with one unpaired electron and 83% of the atoms' spin on two O, its 5 nearest O (at first 2.01 to 2.08 Å away) move by up to 0.3 Å outwards and 0.1 Å inwards. At a charge of +1, with one unpaired electron and 75% of the atoms' spin on one O, one O atom nearby moves 1.6 Å, and then has 1 O at 1.34 Å. At a charge of +2, one O atom nearby moves 2.2 Å, into the empty site, and then has 2 O at 1.44 to 1.48 Å.", "At a charge of +2, HSE06 leaves a force of 1.0 eV/Å, net of any in the perfect cell, on an atom, so that state might gain up to some tenths of an eV by relaxing.", "At a charge of +2 and 0 at least one starting structure didn't settle, or rearranged the whole cell, and is left out. At a charge of 0 or above, the vacancy's holes can bond the anions around it in many ways. So further starting structures brought those anions together, or moved one towards the empty site. The most promising new structures, if any, were also relaxed in r²SCAN, and count where it finds them clearly lower. A still lower one isn't ruled out.", "The study in r²SCAN has these doubts, which the hybrid hasn't tested. With the Fermi level at the valence-band top, Ga on Mg's site and a distant vacancy of Ga together cost 2.2 eV less, so there this vacancy may turn into such a pair.", "HSE06 often makes so wide a gap too narrow, by a few tenths of an eV or, in the widest, by over 2 eV, so levels may lie further from one edge or both than is given, and one just inside the true gap may be missed."], "on_the_method": {"known_error": "This sort of defect wasn't checked systematically, but donors' levels deeper than 0.1 eV were 0.3 eV from measured ones on average, and anion vacancies' 0.5 eV."}}, "run_times": {"this_property": ["Our DFT code, r²SCAN single point (24 atoms, 36 k-points): 10 s on 4 vCPUs (Intel Xeon).", "Our DFT code, HSE06 single point with band energies (24 atoms, 30 k-points, bands at 2 k-points): 93 s on 16 vCPUs (Intel Xeon).", "Our DFT code, r²SCAN single point with band energies (24 atoms, 64 k-points, bands at 4 k-points): 21 s on 4 vCPUs (Intel Xeon).", "Our DFT code, r²SCAN DFPT Γ-point phonons, permittivity and Born charges with their ground state (24 atoms, 36 k-points, further k-points of its own for the field's response): 65 s on 16 vCPUs (AMD EPYC).", "pydefect, finite-size charge corrections, 51 runs: 2 to 4 s each on 4 vCPUs, summing to 2.6 min.", "Its runs, timed or not, include those on the perfect crystal, and the semilocal search for the defect's structures."]}}